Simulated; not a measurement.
{"formula": "Nb2PS10", "space_group": "P2_12_12", "property": "point defect", "of": {"defect": "Cl on S's site", "site": ["S", "4c", 0.1902, 0.7238, 0.0713]}, "method": {"name": "r²SCAN+rVV10 supercell at one k-point, searched from several starting structures in PBEsol, corrected for its size, and set against HSE06's band edges", "program": "VASP 6.6.1, with our DFT code for the band edges and the permittivity, and pydefect 0.10.1 for the correction", "known_error": "Twenty donors' levels were 0.15 eV from measured ones on average, but the seven deeper than 0.1 eV were 0.4 off and the worst 1.4; formation energies were 0.5 eV off for Schottky and Frenkel pairs, nearly all in halides, and a like calculation of neutral oxygen vacancies was 0.8 eV off."}, "notes": ["Charges from +1 to −3 were calculated, in a supercell of 104 atoms whose images lie 14.4 Å apart. There, at one mean-value k-point, away from Γ, VASP relaxed 20 defect structures with PBEsol, and then, with r²SCAN+rVV10, the best at each charge that the defect held. A relaxation stops, often at its first step in the second functional, once it is predicted to gain under 4 meV more in the first or 8 meV in the second, and that gain is counted. One that runs out of steps may have up to 50 meV left. The size correction (after Kumagai and Oba) uses a static permittivity of 4.8 to 7.5 by axis. Of three sites it is on the one that is lowest at a charge of +1, by 0.27 and 0.39 eV in PBEsol. Its other charges were started only there, and on another site its levels may differ. Of the ten sites that S has, only three were calculated.", "Only the nearest neighbours are listed, so longer bonds may be left out.", "The remaining notes are on the crystal's structure and ground state.", "The gap in r²SCAN+rVV10 is typically 20 to 30% too narrow, by our tests."], "caution": "Some of these results are doubtful; see the notes after them.", "values": {"stable_charges": null, "transition_levels": null, "formation_energy_with_fermi_level_at_valence_band_top_eV": null, "formation_energy_with_fermi_level_in_mid_gap_eV": null}, "structure": {"cell": {"a": 12.991, "b": 13.84, "c": 7.195}, "sites": [["Nb", "4c", 0.0827, 0.2457, 0.4394], ["Nb", "4c", 0.2093, 0.748, 0.4314], ["P", "4c", 0.0571, 0.6539, 0.1226], ["S", "4c", 0.0601, 0.6187, 0.3997], ["S", "4c", 0.0663, 0.8128, 0.6464], ["S", "4c", 0.0655, 0.8765, 0.3901], ["S", "4c", 0.0716, 0.5327, 0.9455], ["S", "4c", 0.0736, 0.2718, 0.0804], ["S", "4c", 0.1508, 0.357, 0.6815], ["S", "4c", 0.1704, 0.1074, 0.596], ["S", "4c", 0.1902, 0.7238, 0.0713], ["S", "4c", 0.2001, 0.3869, 0.4196], ["S", "4c", 0.2211, 0.1325, 0.3328]], "relaxed_in": "r²SCAN+rVV10", "starting_structure": "a measured one from the Crystallography Open Database"}, "ground_state": {"method": "r²SCAN+rVV10", "program": "our DFT code", "energy_above_hull_meV_per_atom": 0, "magnetic_order": "none"}, "notes_on_the_results": {"notes": ["The band edges are HSE06's, by our DFT code, 2.4 eV apart. Aligned by the mean electrostatic potential, HSE06's valence-band top lies 0.38 eV below r²SCAN+rVV10's, and its conduction-band bottom 0.32 eV above r²SCAN+rVV10's, whose gap is 1.65 eV with the supercell's settings. Unless it is said below, a deep level stays put while those edges move, so its depth changes by that edge's shift.", "The defect's levels aren't settled, since at a charge of −3 the whole cell rearranged. Started from the same rearrangement, the perfect supercell gains nothing that matters in PBEsol, so the rearrangement is the defect's own, and reaches too far for this cell.", "The study goes on without counting those runs of the defect, so none of the numbers below is settled. As the Fermi level rises through the gap, the defect's charge goes from +1 to −1. (+1/−1) lies 0.56 eV above the valence-band top and 1.80 eV below the conduction-band bottom. It takes more than one electron at once, but there the charge 0 lies 0.07 eV higher, so near that a negative U isn't shown. A missing state could only deepen the donor level.", "At a charge of +1, it has 1 P at 2.14 Å, where S had 1 P at 2.02 Å. At a charge of −1, it has 1 P at 2.36 Å and 1 Nb at 2.56 Å, where S had 1 P at 2.02 Å and 1 Nb at 2.62 Å, and lies 0.6 Å off the site, and one S atom has moved 1.0 Å away from the defect's site.", "Formation energy, not settled: 0.90 eV with the Fermi level in mid-gap (0.97 eV at the valence-band top and −0.28 eV at the conduction-band bottom), under the conditions of growth that favour the defect most, with chemical potentials, counted from the elements at 0 K, of −1.20 eV for Cl and 0.00 eV for S, in equilibrium with solid NbS₂Cl₂ from the Materials Project and solid NbP₂S₈ from the Materials Project. Where the energy is below zero, the defect would form until it had moved the Fermi level.", "At a charge of +1 the defect can capture an electron from the conduction-band bottom, which frees 1.73 eV. Its luminescence isn't settled, since its levels aren't, so these numbers are only for information. The atoms then move, by 6.3 amu^½ Å in mass-weighted distance, and give 0.85 eV to phonons, so the emission peaks at 0.89 eV. Of that relaxation, 0.03 eV is the correction for the cell's size, mostly for the ions' polarisation beyond it. The motion and its forces are only those within the cell. By the forces that set off that motion, the phonons' mean energy is 21 meV, and so the Huang–Rhys factor is 41. That makes the band 0.31 eV wide at half its height in the cold, and 0.51 eV at 300 K. The two states' parabolas cross 0.23 eV up, which is the classical barrier to capture without light. Any error in HSE06's gap passes into these energies. This capture is at the level (+1/0), 0.62 eV above the valence-band top and 1.73 eV below the conduction-band bottom. That isn't among the levels above, since the state at a charge of 0 misses being stable by 0.07 eV where it comes nearest. In that state, with one unpaired electron and 67% of the atoms' spin on one P, one Cl and one S, it has 1 Nb at 2.55 Å and 1 P at 2.55 Å, where S had 1 P at 2.02 Å and 1 Nb at 2.62 Å, and lies 0.5 Å off the site.", "At a charge of −3 at least one starting structure didn't settle, or rearranged the whole cell, and is left out.", "These further numbers aren't settled. Another state at a charge of −3 isn't counted, since the whole cell rearranged. If it is counted, then by r²SCAN+rVV10's own states, at +1, 0, −1, −2 and −3, (−1/−3) lies 0.22 eV below the conduction-band bottom."]}, "run_times": {"this_property": ["Our DFT code, r²SCAN single point (52 atoms, 8 k-points): 29 s on 4 vCPUs (Intel Xeon 6975P-C).", "Our DFT code, r²SCAN single point (52 atoms, 32 k-points): 21 s on 16 vCPUs (AMD EPYC).", "Our DFT code, r²SCAN single point with band energies, 2 runs (52 atoms, 8 k-points): 4 s (bands at 36 k-points) and 5 s (bands at 52 k-points) on one H100 GPU.", "Our DFT code, r²SCAN single point with band energies, 4 runs (52 atoms): from 34 s (16 k-points, bands at 4 k-points) to 1.9 min (8 k-points, bands at 8 k-points) on 4 vCPUs, summing to 4.8 min.", "Our DFT code, HSE06 single point with band energies (52 atoms, 4 k-points, bands at 3 k-points): 6.0 min on 32 vCPUs (AMD EPYC).", "Our DFT code, r²SCAN DFPT Γ-point phonons, permittivity and Born charges with their ground state (52 atoms, 16 k-points, further k-points of its own for the field's response): 8.5 min on 16 vCPUs (AMD EPYC).", "pydefect, finite-size charge corrections, 23 runs: 2 to 4 s each on 4 vCPUs, summing to 64 s.", "Its runs, timed or not, include those on the perfect crystal, and any on an element, but not those behind its hull of competing phases."]}}